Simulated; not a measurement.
{"formula": "Al2S3", "space_group": "I4_1/amd", "property": "electronic permittivity and Born charges", "method": {"name": "HSE06 perturbation theory, with the ions held, on the structure from r²SCAN", "program": "dft", "known_error": "In our tests of HSE06 on 19 crystals without moments, the electronic permittivity was typically 2% from the measured one, and at worst 35% too low."}, "notes": ["Those differ slightly, which adds to the error of any difference between the runs, and can by itself fail a check.", "The indices and the reflectance, at normal incidence, hold well below the gap and above the vibrations, and the polarisability is by Clausius and Mossotti's relation. A single permittivity is a mean over directions, and the single index and the reflectance follow from the mean electronic permittivity. The principal indices are listed lowest first, and the birefringence is their spread.", "Tensors have x along a and y in the plane of a and b, and a Born tensor is that of the atom at its site's listed position, with a row for each direction of the field. An element's sites are numbered in the structure's order.", "The structure's stability wasn't tested in HSE06.", "The remaining notes are on the crystal's structure and ground state.", "The gap in r²SCAN is typically 20 to 30% too narrow, by our tests."], "caution": "Some of these results are doubtful; see the notes after them.", "structure": {"origin_choice": 2, "cell": {"a": 7.049, "c": 29.966}, "sites": [["Al", "8c", 0, 0, 0], ["Al", "8e", 0, 0.25, 0.2047], ["Al", "16h", 0, 0.0204, 0.6683], ["S", "16h", 0, 0.0072, 0.7496], ["S", "16h", 0, 0.013, 0.078], ["S", "16h", 0, 0.0192, 0.4131]], "relaxed_in": "r²SCAN", "starting_structure": "a calculated one from the Materials Project"}, "values": {"electronic_permittivity": 5.44, "refractive_index": 2.33, "principal_refractive_indices": [2.33, 2.333, 2.333], "birefringence": 0.003, "reflectance_below_the_gap": 0.16, "electronic_polarisability_Å3_per_formula_unit": 13.3, "electronic_permittivity_tensor": [[5.44, 0, 0], [0, 5.44, 0], [0, 0, 5.43]], "born_charges_e": [{"site": "Al1", "mean": 3.02, "tensor": [[3.05, 0, 0], [0, 3.48, 0.82], [0, 0.19, 2.51]]}, {"site": "Al2", "mean": 3.02, "tensor": [[3.11, 0, 0], [0, 3.0, 0], [0, 0, 2.96]]}, {"site": "Al3", "mean": 3.04, "tensor": [[2.46, 0, 0], [0, 3.4, 0.42], [0, 0.81, 3.27]]}, {"site": "S1", "mean": -2.12, "tensor": [[-1.81, 0, 0], [0, -2.53, 0.57], [0, 0.48, -2.01]]}, {"site": "S2", "mean": -1.76, "tensor": [[-1.98, 0, 0], [0, -1.54, -0.3], [0, -0.22, -1.75]]}, {"site": "S3", "mean": -2.19, "tensor": [[-1.82, 0, 0], [0, -2.51, 0.38], [0, 0.37, -2.24]]}]}, "ground_state": {"method": "r²SCAN", "program": "dft", "energy_above_hull_meV_per_atom": 0, "magnetic_order": "none"}, "notes_on_the_results": {"notes": ["The field's k-mesh was a little too coarse. So HSE06's response is corrected by two thirds of the change that r²SCAN shows from that mesh to a converged one, since HSE06's electronic permittivity changed by about that share in our tests. Uncorrected, the mean electronic permittivity is 5.37."]}, "run_times": {"this_property": ["HSE06 single point (40 atoms, 9 k-points): 23 s on 16 vCPUs (AMD EPYC).", "HSE06 DFPT permittivity and Born charges with their ground state (40 atoms, 9 k-points): 13 min on 32 vCPUs (AMD EPYC).", "r²SCAN DFPT permittivity and Born charges with their ground state (40 atoms, 9 k-points): 83 s on 16 vCPUs (AMD EPYC).", "r²SCAN DFPT permittivity and Born charges with their ground state (40 atoms, 25 k-points, further k-points of its own for the field's response): 43 s on 16 vCPUs (AMD EPYC).", "Together these used 7.8 vCPU-hours."]}}